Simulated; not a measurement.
{"material": "amorphous Ti₆₅Al₃₅ oxide", "nominal_atomic_percent": {"Al": 12.39, "O": 64.6, "Ti": 23.01}, "how_its_cells_were_made": "The learned potential PET-MAD-S 1.6 cooled 6 melts of about 98 atoms (starting temperature 2900 to 3400 K) at 63 to 74 K/ps, with its pressure corrected to DFT's, to 45% of their starting temperature, and then to 300 K in a few ps. VASP, in r²SCAN+rVV10 without spin, then relaxed each glass's atoms and volume at 0 K. Springs kept the hot anions from pairing. So fast a quench leaves more disorder than a real glass has, and the composition may really crystallise or unmix.", "cell": "Number 5 of 6. One cell's values scatter about the glass's.", "atoms_in_the_cell": {"Al": 12, "O": 64, "Ti": 23}, "structure": {"method": "A learned potential's quench, last relaxed in r²SCAN+rVV10 by our DFT code.", "cubic_cell_side_angstrom": 10.4, "positions_angstrom": {"Al": [[6.84, 5.73, 0.05], [8.84, 3.95, 8.78], [0.73, 4.13, 5.78], [2.49, 7.65, 2.62], [9.71, 6.53, 4.92], [9.73, 1.64, 7.0], [1.94, 6.74, 6.82], [9.41, 4.55, 3.08], [2.56, 9.83, 6.69], [1.71, 1.73, 4.79], [6.43, 4.38, 3.1], [4.79, 5.11, 6.6]], "O": [[1.95, 3.61, 4.53], [8.2, 6.4, 5.88], [0.01, 8.18, 10.37], [0.34, 4.09, 2.1], [6.7, 8.96, 6.78], [7.36, 4.2, 9.69], [9.3, 2.94, 10.14], [8.44, 8.13, 8.17], [4.97, 8.95, 1.31], [4.13, 7.91, 3.55], [4.38, 4.79, 9.59], [0.87, 5.98, 5.66], [3.13, 3.84, 1.6], [2.89, 2.81, 9.54], [0.91, 6.83, 1.9], [9.19, 5.53, 8.22], [0.31, 2.33, 5.75], [1.29, 0.06, 5.61], [6.53, 5.08, 7.16], [2.75, 8.1, 6.12], [8.66, 3.08, 7.27], [5.29, 6.97, 6.39], [9.55, 4.49, 4.86], [6.1, 1.02, 7.76], [3.54, 1.61, 4.75], [6.37, 6.13, 3.32], [3.7, 0.42, 10.02], [6.11, 9.59, 9.66], [3.22, 5.63, 7.36], [6.29, 0.55, 2.44], [9.24, 6.33, 3.16], [1.54, 5.28, 10.02], [3.73, 0.76, 2.18], [4.34, 5.05, 4.88], [6.95, 3.88, 4.76], [8.52, 1.25, 1.27], [6.08, 1.2, 5.1], [2.97, 1.18, 7.35], [1.18, 4.06, 7.53], [6.37, 6.83, 9.04], [8.62, 0.11, 4.14], [8.66, 0.12, 9.37], [1.1, 1.06, 3.23], [1.15, 0.66, 0.39], [2.83, 5.88, 2.82], [8.51, 0.37, 6.71], [4.61, 3.31, 6.9], [5.87, 2.06, 0.29], [7.63, 8.46, 1.98], [3.55, 7.64, 9.41], [10.0, 8.27, 4.99], [1.0, 7.23, 8.25], [8.56, 6.48, 0.34], [2.4, 8.73, 1.11], [8.02, 3.71, 2.43], [1.79, 9.06, 3.43], [1.94, 9.63, 8.41], [5.05, 3.17, 3.16], [6.09, 4.37, 1.24], [6.29, 8.88, 4.32], [0.34, 1.47, 8.49], [4.29, 9.94, 6.09], [5.72, 6.76, 0.98], [9.89, 9.36, 2.27]], "Ti": [[8.09, 10.22, 2.39], [4.6, 8.32, 5.34], [7.88, 4.45, 6.06], [9.6, 7.09, 9.03], [3.41, 4.29, 3.64], [9.52, 7.57, 1.63], [5.19, 7.96, 10.06], [7.28, 10.1, 8.23], [2.48, 4.46, 8.69], [5.92, 7.71, 2.69], [0.21, 9.7, 4.22], [7.03, 7.03, 7.24], [4.93, 1.41, 3.56], [7.23, 10.18, 5.38], [5.12, 0.26, 0.67], [1.61, 5.11, 1.44], [2.02, 0.04, 1.99], [1.86, 8.32, 9.66], [4.73, 1.59, 6.62], [4.46, 3.55, 0.36], [9.84, 1.14, 10.19], [2.26, 1.14, 9.06], [7.51, 2.95, 0.75]]}}, "density": {"method": "The volume that VASP's r²SCAN+rVV10 gave after the learned potential's quench.", "known_error": "It was 4% from the measured density (root mean square) in 45 oxide glasses and dense films.", "g_per_cm3": 3.61}, "thermal_conductivity": {"method": "Calculated by the harmonic theory of Allen and Feldman, in r²SCAN+rVV10 without spin, by our plane-wave PAW DFT code. That relaxed the cell's atoms again at its volume, to 0.003 eV/Å, and found its force constants by perturbation theory, at 500 eV and Γ. They were interpolated to 4×4×4 wavevectors, with the long-ranged forces of the Born charges. A mode's diffusivity sums its couplings to the others by the heat flux, and we gave that sum's delta function a Gaussian's standard deviation of 1.3 meV, which is four spacings of the lower half of the modes. The modes have Bose–Einstein statistics, and the structure is frozen at every temperature. Anharmonicity, the long free paths of sound waves, any electrons' heat and a film's interfaces are left out.", "known_error": "It usually reads low, and it failed its check on films. For about 55 bulk oxide glasses at room temperature, it gave a median 0.8 of the measured value, and 0.65 to 1.1 for eight in ten. About a quarter of those were measured as diffusivities, which we multiplied by our own heat capacities. For 19 oxide and nitride films the median was 0.8 too, but that range was 0.5 to 1.6, and it predicted the changes between one laboratory's films no better than assuming none. In–Zn and In–Ga–Zn oxides read 0.45 to 0.75, and no oxide of Hf or Zr could be checked. Other temperatures are nearly unchecked, and the cold values can be much lower still, as Si₃N₄'s was at 100 K.", "at_300_k_w_per_m_k": 1.25, "along_x_y_and_z_at_300_k_w_per_m_k": [1.25, 1.28, 1.23], "by_temperature_w_per_m_k": {"100 K": 0.522, "150 K": 0.793, "200 K": 0.995, "250 K": 1.14, "300 K": 1.25, "400 K": 1.39, "500 K": 1.46, "600 K": 1.51}}, "dielectric_response": {"method": "Perturbation theory in r²SCAN+rVV10 by our DFT code, on a shifted 2×2×2 mesh, with the ions' part from the harmonic modes at Γ. One soft mode can dominate that part in a cell.", "known_error": "These weren't themselves checked against measurements. In 356 oxide cells both constants were a median 2% above those of a method in VASP, whose static constant erred by about 25% against measured oxides. That one was 1.6 to 1.8 times too high for five of nine films with much La or Zr, and only 0.4 to 0.6 of the four highest measured constants, those of Nb₂O₅, SrTa₂O₆, LaLuO₃ and a bismuth borate.", "electronic_dielectric_constant": 4.47, "static_dielectric_constant": 17.4, "mean_born_charges_e": {"Al": 3.31, "O": -2.33, "Ti": 4.76}}, "run_times": ["r²SCAN+rVV10 relaxation, perturbation theory with a field and Allen–Feldman sums in our DFT code (99 atoms): 407 s on 16 vCPUs (AMD EPYC)."]}